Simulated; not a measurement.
{"formula": "K3OCl", "space_group": "Pnma", "property": "surface energy and band edges", "of": {"face": "(0 1 0)", "terminations": ["KCl, with K at 2.15 Å beneath it as cut", "K, with O at 0.39 Å beneath it as cut"]}, "method": {"name": "r²SCAN+rVV10 on a slab, with HSE06 for the band edges that are marked so", "program": "dft", "known_error": "In our tests on ten faces, ionisation energies were on average 0.4 eV off in HSE06 and 0.8 in r²SCAN, and up to 1.1 and 1.7 too low (MgO), and seven faces' affinities 0.3 and 0.4 eV off on average, and up to 0.9 and 1.2; the surface energy is untested."}, "notes": ["The band edges are the crystal's own, and leave out the face's states in the gap, which either side may hold.", "The cut breaks 11.6 K–Cl (3.15 to 3.51 Å) and 3.9 K–O (2.59 Å) bonds per nm², for the two new faces together.", "The slab's two sides differ, so its energy and stress are their means, and any pair of numbers is in the order of the terminations.", "The slab is bare and stoichiometric. A learned potential (PET-OMat) chose its cut and starting positions, from which r²SCAN+rVV10 relaxed it, with its middle held. A reconstruction may have been missed.", "The remaining notes are on the crystal's structure and ground state.", "The gap in r²SCAN+rVV10 is typically 20 to 30% too narrow, by our tests."], "caution": "Some of these results are doubtful; see the notes after them.", "structure": {"cell": {"a": 7.265, "b": 10.146, "c": 7.09}, "sites": [["K", "4c", 0.022, 0.25, 0.0721], ["K", "8d", 0.2082, 0.0383, 0.7069], ["O", "4a", 0, 0, 0], ["Cl", "4c", 0.4532, 0.25, 0.9876]], "relaxed_in": "r²SCAN+rVV10", "starting_structure": "a calculated one from the Materials Project", "slab": {"atoms": 60, "thickness_A": 30.4, "surface_cell": {"a": 7.09, "b": 7.27, "gamma": 90.0}}}, "values": {"mean_surface_energy_J_per_m2": 0.32, "ionisation_energy_eV": [2.52, 2.51], "electron_affinity_eV": [1.04, 1.03], "ionisation_energy_hse06_eV": [3.2, 3.03], "electron_affinity_hse06_eV": [0.78, 0.61], "empty_surface_states_below_conduction_bottom_eV": 0.29, "mean_tensile_surface_stress_averaged_over_directions_N_per_m": 0.3, "outer_atoms_move_out_from_slab_middle_A": [{"K": -0.07, "Cl": -0.25}, {"K": 0.07}]}, "ground_state": {"method": "r²SCAN+rVV10", "program": "dft", "energy_above_hull_meV_per_atom": 23, "magnetic_order": "none"}, "notes_on_the_results": {"notes": ["The lowest of the face's empty states lies only 1.32 eV under the lower of the two vacuum levels. If it's on that side, it may reach well outside the face.", "The remaining notes are on the crystal's structure and ground state.", "Only estimates put some other structures of this formula higher, so one may still be lower. They rest on stored DFT results in the DFT code's r²SCAN, shifted by a fit to the scale of the DFT code's r²SCAN+rVV10. Only the shift depends on structures that a learned potential relaxed."]}, "run_times": {"this_property": ["The learned potential PET-OMat, first guess at the structure, which DFT may not use (20 atoms): 8 s on 4 vCPUs (Intel Xeon).", "The learned potential PET-OMat, screening and relaxations of candidate slabs, 3 runs (at most 128 atoms): from 79 s (1 face) to 10 min (12 faces) on 16 vCPUs (AMD EPYC), summing to 13 min.", "r²SCAN+rVV10 single point, 5 runs (cell with vacuum): from 13 s (40 atoms, 4 k-points) to 59 s (60 atoms, 12 k-points) on 16 vCPUs (Intel Xeon), summing to 3.3 min.", "r²SCAN+rVV10 single point, 6 runs: from 14 s (20 atoms, 60 k-points) to 1.7 min (40 atoms, 12 k-points, cell with vacuum) on 4 vCPUs, summing to 4.7 min.", "r²SCAN+rVV10 relaxation in a fixed cell, 3 runs (40 atoms, cell with vacuum): from 1.7 min (9 k-points, 4 steps) to 2.9 min (6 k-points, 6 steps) on 4 vCPUs (Intel Xeon), summing to 7.0 min.", "r²SCAN+rVV10 relaxation in a fixed cell, 2 runs (60 atoms, cell with vacuum): 1.7 min (12 k-points, 5 steps) and 1.9 min (9 k-points, 7 steps) on 16 vCPUs (Intel Xeon).", "r²SCAN+rVV10 single point with band energies, 2 runs (60 atoms, cell with vacuum): 1.9 min (12 k-points, bands at 14 k-points) and 2.3 min (9 k-points, bands at 16 k-points) on 16 vCPUs (Intel Xeon).", "r²SCAN+rVV10 single point with band energies, 2 runs (20 atoms, bands at 1 k-point): 24 s (18 k-points) and 46 s (36 k-points) on 4 vCPUs (Intel Xeon).", "HSE06 single point with band energies (20 atoms, 36 k-points, bands at 1 k-point): 27 s on 32 vCPUs (Intel Xeon).", "HSE06 single point, 2 runs (40 atoms, cell with vacuum): 1.9 min (4 k-points) and 2.8 min (6 k-points) on 16 vCPUs (Intel Xeon).", "Together these used 8.8 vCPU-hours.", "These runs were for 3 cuts of its faces together."]}}